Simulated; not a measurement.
{"material": "PbTiO₃/LaScO₃ on PrScO₃(001)", "family": "junctions of perovskite oxides", "design": {"substrate": "PrScO3", "face": "001", "first": "PbTiO3", "second": "LaScO3"}, "junction": "PbTiO₃/LaScO₃ on PrScO₃(001)", "structure": "perovskite", "substrate": "PrScO₃", "face": "(001)", "method": {"program": "dft", "version": "0.2.0 for most permittivities and relaxations of superlattices", "settings": "PAW at 520 eV. Each layer is relaxed in r²SCAN as a strained bulk crystal. Its band edges are those of a dielectric-dependent hybrid, which is PBE0 with its share of exact exchange set once to the inverse of the layer's electronic permittivity in r²SCAN. r²SCAN adds the shifts from a finer k-mesh and from spin–orbit coupling. The potentials at the atoms of an r²SCAN superlattice line up the two layers, whose middles are held while the interfaces relax, and the barriers are the mean of its two interfaces'."}, "check_against_measurements": {"summary": "The barrier for holes was compared with five measured junctions (Schafranek et al., 2011; Treske et al., 2015; Baniecki et al., 2017; Kim et al., 2019; Hoffmann et al., 2026), which are too few for a verdict. Two of the five are photoemission values that their authors think 0.3 and 0.4 eV too small, and two more junctions were left out since laboratories disagree. Its mean error was 0.58 eV in a value, more than the measured values' mean size of 0.34 eV, and 0.43 eV in a change between two junctions, which beats predicting no change (0.73 eV) only through one of the five. Two barriers calculated as 1.1 eV were measured as 0.16 and 0.30 eV, and one calculated as −0.54 eV as 0.15 eV. HSE06, which hadn't been chosen beforehand, did better on the same five, with 0.37 eV in a value and 0.16 eV in a change. The barrier for electrons did worse than predicting no change, with a mean error of 1.2 eV on six junctions, whose values were derived from valence offsets and gaps, or from tunnelling fits that their authors call underestimates (Kim et al., 2017 and 2019; Cho et al., 2021). Alloys and the gaps are unchecked.", "properties": {"barrier for holes": {"bar": "missed, with too few cases, an error in a change of 0.43 eV, against a bar of 0.35 and 0.73 for predicting no change, and an error in a value of 0.58 eV, against a bar of 0.17", "least_change_taken_as_resolved": "0.75 eV"}}, "failed": {"barrier for electrons": "an error in a change of 0.83 eV, against a bar of 0.13 and 0.27 for predicting no change"}}, "warnings": "An alloy is one small ordered cell, the interfaces are undoped, and the atoms don't vibrate. Whether a layer could be grown, or would relax its strain, separate or take another structure, is untested. Each bulk layer keeps a centre of inversion, so a ferroelectric is calculated unpolarised. The superlattice's free planes can polarise. In five junctions with a titanate, barring their moves in the plane changed the r²SCAN line-up by up to 0.05 eV. Relaxed in the DFT code's r²SCAN, eleven alloys' lattice constants lay from 0.1% below to 0.8% above the interpolated ones, so an alloy's strains can be out by that much. Two B cations in equal amounts are in rock-salt order, whose gap may be far from a random alloy's. The layers share an AO plane at one interface and a BO₂ plane at the other, and the barriers are the mean of the two. Those planes leave no charge even where the cations' valences differ, so any electron gas is left out.", "definitions": "The barrier for electrons is the second layer's conduction edge less the first's, and that for holes is the first's valence edge less the second's. Of the four methods, the last is the result, and the only one that the check against measurements speaks of. The substrate only sets the lattice in the plane. Strain is positive under tension, against a lattice that in an alloy is interpolated linearly between calculated ones.", "barriers_from_the_first_layer_into_the_second_eV": {"r²SCAN": {"electrons": 2.191, "holes": 0.566}, "HSE06": {"electrons": 2.402, "holes": 0.87}, "dielectric-dependent hybrid": {"electrons": 2.658, "holes": 1.196}, "that hybrid with spin–orbit coupling": {"electrons": 2.7, "holes": 1.178}}, "calculated_alignment": "straddling (type I)", "layers": [{"material": "PbTiO₃", "is_an_ordered_model_of_an_alloy": false, "strains_along_the_cell_vectors_in_the_plane_percent": [2.59, 2.59], "principal_strains_in_the_plane_percent": [2.59, 2.59], "strain_along_the_growth_percent": -2.06, "mean_bonds_A": {"Ti–O": 1.993}, "mean_B_O_B_angles_degrees": {"in the plane": 172.3, "across the plane": 170.1}, "electronic_permittivity_r2scan": 7.64, "share_of_exact_exchange": 0.131, "orbitals_of_the_edges_r2scan": {"valence": {"O 2p": 0.743, "Pb 6s": 0.255}, "conduction": {"O 2p": 0.006, "Ti 3d": 0.992}}, "gap_eV": {"r²SCAN": 1.693, "HSE06": 2.516, "dielectric-dependent hybrid": 2.33, "that hybrid with spin–orbit coupling": 2.304}, "structure_before_relaxing_A": {"symbols": ["O", "O", "O", "O", "O", "O", "O", "O", "O", "O", "O", "O", "Ti", "Ti", "Ti", "Ti", "Pb", "Pb", "Pb", "Pb"], "cell": [[5.708, 0.0, 0.0], [0.0, 5.708, 0.0], [0.0, 0.0, 7.749282]], "positions": [[1.2843, 1.5697, -0.193724], [4.1383, 1.2843, 0.193724], [1.5697, 4.4237, -0.193724], [4.4237, 4.1383, 0.193724], [0.285411, 0.0, 1.93732], [2.568589, 2.854, 1.93732], [1.2843, 1.5697, 4.068365], [4.1383, 1.2843, 3.680917], [1.5697, 4.4237, 4.068365], [4.4237, 4.1383, 3.680917], [-0.285411, 0.0, 5.811961], [3.139411, 2.854, 5.811961], [0.0, 0.0, 0.0], [2.854, 2.854, 0.0], [0.0, 0.0, 3.874641], [2.854, 2.854, 3.874641], [2.854, 0.0, 1.93732], [0.0, 2.854, 1.93732], [2.854, 0.0, 5.811961], [0.0, 2.854, 5.811961]]}, "structure_after_relaxing_A": {"symbols": ["O", "O", "O", "O", "O", "O", "O", "O", "O", "O", "O", "O", "Ti", "Ti", "Ti", "Ti", "Pb", "Pb", "Pb", "Pb"], "cell": [[5.708, 0.0, 0.0], [0.0, 5.708, 0.0], [0.0, 0.0, 7.706735]], "positions": [[1.42673, 1.427268, 7.57139], [4.28073, 1.426732, 0.135345], [1.42727, 4.281268, 7.57139], [4.28127, 4.280732, 0.135345], [0.167413, -7e-06, 1.926684], [2.686587, 2.853993, 1.926684], [1.42673, 1.427268, 3.988713], [4.28073, 1.426732, 3.718022], [1.42727, 4.281268, 3.988713], [4.28127, 4.280732, 3.718022], [5.540587, 7e-06, 5.780051], [3.021413, 2.854007, 5.780051], [0.0, 0.0, 0.0], [2.854, 2.854, 0.0], [0.0, 0.0, 3.853368], [2.854, 2.854, 3.853368], [2.895014, -2.8e-05, 1.926684], [-0.041014, 2.853972, 1.926684], [2.812986, 2.8e-05, 5.780051], [0.041014, 2.854028, 5.780051]]}}, {"material": "LaScO₃", "is_an_ordered_model_of_an_alloy": false, "strains_along_the_cell_vectors_in_the_plane_percent": [-0.44, -0.44], "principal_strains_in_the_plane_percent": [-0.44, -0.44], "strain_along_the_growth_percent": 0.24, "mean_bonds_A": {"Sc–O": 2.1}, "mean_B_O_B_angles_degrees": {"in the plane": 149.2, "across the plane": 148.1}, "electronic_permittivity_r2scan": 4.64, "share_of_exact_exchange": 0.216, "orbitals_of_the_edges_r2scan": {"valence": {"O 2p": 0.96, "La 5p": 0.011, "La 5d": 0.019, "La 4f": 0.006}, "conduction": {"O 2p": 0.023, "Sc 3d": 0.63, "La 5d": 0.101, "La 4f": 0.246}}, "gap_eV": {"r²SCAN": 4.45, "HSE06": 5.788, "dielectric-dependent hybrid": 6.184, "that hybrid with spin–orbit coupling": 6.182}, "structure_before_relaxing_A": {"symbols": ["O", "O", "O", "O", "O", "O", "O", "O", "O", "O", "O", "O", "Sc", "Sc", "Sc", "Sc", "La", "La", "La", "La"], "cell": [[5.708, 0.0, 0.0], [0.0, 5.708, 0.0], [0.0, 0.0, 8.128286]], "positions": [[1.2843, 1.5697, -0.203224], [4.1383, 1.2843, 0.203224], [1.5697, 4.4237, -0.203224], [4.4237, 4.1383, 0.203224], [0.285376, 0.0, 2.032071], [2.568624, 2.854, 2.032071], [1.2843, 1.5697, 4.267367], [4.1383, 1.2843, 3.860918], [1.5697, 4.4237, 4.267367], [4.4237, 4.1383, 3.860918], [-0.285376, 0.0, 6.096214], [3.139376, 2.854, 6.096214], [0.0, 0.0, 0.0], [2.854, 2.854, 0.0], [0.0, 0.0, 4.064143], [2.854, 2.854, 4.064143], [2.854, 0.0, 2.032071], [0.0, 2.854, 2.032071], [2.854, 0.0, 6.096214], [0.0, 2.854, 6.096214]]}, "structure_after_relaxing_A": {"symbols": ["O", "O", "O", "O", "O", "O", "O", "O", "O", "O", "O", "O", "Sc", "Sc", "Sc", "Sc", "La", "La", "La", "La"], "cell": [[5.708, 0.0, 0.0], [0.0, 5.708, 0.0], [0.0, 0.0, 8.126679]], "positions": [[1.174889, 1.684904, 7.70245], [4.028889, 1.169096, 0.424229], [1.679111, 4.538904, 7.70245], [4.533111, 4.023096, 0.424229], [0.555713, 0.16863, 2.03167], [2.298287, 3.02263, 2.03167], [1.174889, 1.684904, 4.487568], [4.028889, 1.169096, 3.639111], [1.679111, 4.538904, 4.487568], [4.533111, 4.023096, 3.639111], [5.152287, -0.16863, 6.095009], [3.409713, 2.68537, 6.095009], [0.0, -0.0, -0.0], [2.854, 2.854, -0.0], [0.0, -0.0, 4.063339], [2.854, 2.854, 4.063339], [2.910232, -0.225683, 2.03167], [-0.056232, 2.628317, 2.03167], [2.797768, 0.225683, 6.095009], [0.056232, 3.079683, 6.095009]]}}], "superlattice": {"thicknesses_A": {"LaScO₃": 22.3, "PbTiO₃": 25.0}, "atoms_held": [1, 3, 6, 8, 11, 14, 17, 20, 23, 26, 29, 31, 34, 36, 39, 42, 45, 48, 51, 53, 56, 59, 63, 66, 70, 73, 76, 79, 82, 85, 89, 92, 95, 98, 102, 105, 108, 111, 115, 118], "structure_before_relaxing_A": {"symbols": ["O", "O", "O", "O", "O", "O", "O", "O", "O", "O", "O", "O", "O", "O", "O", "O", "O", "O", "O", "O", "O", "O", "O", "O", "O", "O", "O", "O", "O", "O", "O", "O", "O", "Sc", "Sc", "Sc", "Sc", "Sc", "Sc", "Sc", "Sc", "Sc", "Sc", "Sc", "La", "La", "La", "La", "La", "La", "La", "La", "La", "La", "La", "O", "O", "O", "O", "O", "O", "O", "O", "O", "O", "O", "O", "O", "O", "O", "O", "O", "O", "O", "O", "O", "O", "O", "O", "O", "O", "O", "O", "O", "O", "O", "O", "O", "O", "O", "O", "O", "O", "O", "Ti", "Ti", "Ti", "Ti", "Ti", "Ti", "Ti", "Ti", "Ti", "Ti", "Ti", "Ti", "Ti", "Pb", "Pb", "Pb", "Pb", "Pb", "Pb", "Pb", "Pb", "Pb", "Pb", "Pb", "Pb", "Pb"], "cell": [[5.708, 0.0, 0.0], [0.0, 5.708, 0.0], [0.0, 0.0, 47.395256]], "positions": [[1.174889, 1.684904, 46.971027], [1.174889, 1.684904, 7.70245], [1.174889, 1.684904, 15.829129], [4.028889, 1.169096, 8.550908], [4.028889, 1.169096, 16.677587], [1.679111, 4.538904, 46.971027], [1.679111, 4.538904, 7.70245], [1.679111, 4.538904, 15.829129], [4.533111, 4.023096, 8.550908], [4.533111, 4.023096, 16.677587], [0.555713, 0.16863, 2.03167], [0.555713, 0.16863, 10.158349], [0.555713, 0.16863, 18.285028], [2.298287, 3.02263, 2.03167], [2.298287, 3.02263, 10.158349], [2.298287, 3.02263, 18.285028], [1.174889, 1.684904, 4.487568], [1.174889, 1.684904, 12.614247], [1.174889, 1.684904, 20.740926], [4.028889, 1.169096, 3.639111], [4.028889, 1.169096, 11.76579], [4.028889, 1.169096, 19.892469], [1.679111, 4.538904, 4.487568], [1.679111, 4.538904, 12.614247], [1.679111, 4.538904, 20.740926], [4.533111, 4.023096, 3.639111], [4.533111, 4.023096, 11.76579], [4.533111, 4.023096, 19.892469], [5.152287, 5.53937, 6.095009], [5.152287, 5.53937, 14.221688], [3.409713, 2.68537, 6.095009], [3.409713, 2.68537, 14.221688], [3.409713, 2.68537, 22.348367], [0.0, 0.0, 0.0], [0.0, 0.0, 8.126679], [0.0, 0.0, 16.253358], [2.854, 2.854, 8.126679], [2.854, 2.854, 16.253358], [0.0, 0.0, 4.063339], [0.0, 0.0, 12.190018], [0.0, 0.0, 20.316697], [2.854, 2.854, 4.063339], [2.854, 2.854, 12.190018], [2.854, 2.854, 20.316697], [2.910232, 5.482317, 2.03167], [2.910232, 5.482317, 10.158349], [2.910232, 5.482317, 18.285028], [5.651768, 2.628317, 2.03167], [5.651768, 2.628317, 10.158349], [5.651768, 2.628317, 18.285028], [2.797768, 0.225683, 6.095009], [2.797768, 0.225683, 14.221688], [0.056232, 3.079683, 6.095009], [0.056232, 3.079683, 14.221688], [0.056232, 3.079683, 22.348367], [1.42673, 1.427268, 24.139706], [1.42673, 1.427268, 31.846441], [1.42673, 1.427268, 39.553176], [4.28073, 1.426732, 24.410396], [4.28073, 1.426732, 32.117131], [4.28073, 1.426732, 39.823866], [4.28073, 1.426732, 0.135345], [1.42727, 4.281268, 24.139706], [1.42727, 4.281268, 31.846441], [1.42727, 4.281268, 39.553176], [4.28127, 4.280732, 24.410396], [4.28127, 4.280732, 32.117131], [4.28127, 4.280732, 39.823866], [4.28127, 4.280732, 0.135345], [0.167413, 5.707993, 26.201735], [0.167413, 5.707993, 33.90847], [0.167413, 5.707993, 41.615205], [2.686587, 2.853993, 26.201735], [2.686587, 2.853993, 33.90847], [2.686587, 2.853993, 41.615205], [1.42673, 1.427268, 28.263764], [1.42673, 1.427268, 35.970499], [1.42673, 1.427268, 43.677234], [4.28073, 1.426732, 27.993073], [4.28073, 1.426732, 35.699808], [4.28073, 1.426732, 43.406543], [1.42727, 4.281268, 28.263764], [1.42727, 4.281268, 35.970499], [1.42727, 4.281268, 43.677234], [4.28127, 4.280732, 27.993073], [4.28127, 4.280732, 35.699808], [4.28127, 4.280732, 43.406543], [5.540587, 7e-06, 22.348367], [5.540587, 7e-06, 30.055102], [5.540587, 7e-06, 37.761837], [5.540587, 7e-06, 45.468572], [3.021413, 2.854007, 30.055102], [3.021413, 2.854007, 37.761837], [3.021413, 2.854007, 45.468572], [0.0, 0.0, 24.275051], [0.0, 0.0, 31.981786], [0.0, 0.0, 39.688521], [2.854, 2.854, 24.275051], [2.854, 2.854, 31.981786], [2.854, 2.854, 39.688521], [2.854, 2.854, -0.0], [0.0, 0.0, 28.128419], [0.0, 0.0, 35.835154], [0.0, 0.0, 43.541889], [2.854, 2.854, 28.128419], [2.854, 2.854, 35.835154], [2.854, 2.854, 43.541889], [2.895014, 5.707972, 26.201735], [2.895014, 5.707972, 33.90847], [2.895014, 5.707972, 41.615205], [5.666986, 2.853972, 26.201735], [5.666986, 2.853972, 33.90847], [5.666986, 2.853972, 41.615205], [2.812986, 2.8e-05, 22.348367], [2.812986, 2.8e-05, 30.055102], [2.812986, 2.8e-05, 37.761837], [2.812986, 2.8e-05, 45.468572], [0.041014, 2.854028, 30.055102], [0.041014, 2.854028, 37.761837], [0.041014, 2.854028, 45.468572]]}, "structure_after_relaxing_A": {"symbols": ["O", "O", "O", "O", "O", "O", "O", "O", "O", "O", "O", "O", "O", "O", "O", "O", "O", "O", "O", "O", "O", "O", "O", "O", "O", "O", "O", "O", "O", "O", "O", "O", "O", "Sc", "Sc", "Sc", "Sc", "Sc", "Sc", "Sc", "Sc", "Sc", "Sc", "Sc", "La", "La", "La", "La", "La", "La", "La", "La", "La", "La", "La", "O", "O", "O", "O", "O", "O", "O", "O", "O", "O", "O", "O", "O", "O", "O", "O", "O", "O", "O", "O", "O", "O", "O", "O", "O", "O", "O", "O", "O", "O", "O", "O", "O", "O", "O", "O", "O", "O", "O", "Ti", "Ti", "Ti", "Ti", "Ti", "Ti", "Ti", "Ti", "Ti", "Ti", "Ti", "Ti", "Ti", "Pb", "Pb", "Pb", "Pb", "Pb", "Pb", "Pb", "Pb", "Pb", "Pb", "Pb", "Pb", "Pb"], "cell": [[5.708, 0.0, 0.0], [0.0, 5.708, 0.0], [0.0, 0.0, 47.395256]], "positions": [[1.327694, 1.638594, 47.335462], [1.174889, 1.684904, 7.70245], [1.16953, 1.682047, 15.814587], [4.028889, 1.169096, 8.550908], [4.015136, 1.160667, 16.661838], [1.648661, 4.40994, 47.351069], [1.679111, 4.538904, 7.70245], [1.674376, 4.538545, 15.832879], [4.533111, 4.023096, 8.550908], [4.523457, 4.02413, 16.685183], [0.477158, 0.145309, 2.08461], [0.555713, 0.16863, 10.158349], [0.526674, 0.176446, 18.265344], [2.380758, 2.949237, 2.041043], [2.298287, 3.02263, 10.158349], [2.312108, 2.98707, 18.265492], [1.155884, 1.700895, 4.480662], [1.174889, 1.684904, 12.614247], [1.04647, 1.775011, 20.650069], [4.000861, 1.149111, 3.68018], [4.028889, 1.169096, 11.76579], [4.014341, 1.169052, 19.882096], [1.693904, 4.551969, 4.453961], [1.679111, 4.538904, 12.614247], [1.682315, 4.548577, 20.520692], [4.54666, 3.99922, 3.681675], [4.533111, 4.023096, 11.76579], [4.53771, 3.990251, 19.991307], [5.150392, 5.535742, 6.109437], [5.152287, 5.53937, 14.221688], [3.404073, 2.683993, 6.104407], [3.409713, 2.68537, 14.221688], [3.225827, 2.932831, 22.368872], [-0.000686, -0.091823, 0.081876], [0.0, 0.0, 8.126679], [-0.014127, 0.003728, 16.244553], [2.854, 2.854, 8.126679], [2.852084, 2.845577, 16.245601], [-0.024355, 0.003406, 4.088501], [0.0, 0.0, 12.190018], [-0.0082, -0.008574, 20.272285], [2.867026, 2.850916, 4.09069], [2.854, 2.854, 12.190018], [2.797264, 2.804016, 20.284421], [2.858559, 5.500938, 2.040977], [2.910232, 5.482317, 10.158349], [2.880687, 5.46366, 18.277675], [5.658562, 2.652475, 2.043307], [5.651768, 2.628317, 10.158349], [5.639279, 2.631848, 18.302675], [2.794441, 0.22423, 6.09755], [2.797768, 0.225683, 14.221688], [0.051942, 3.079367, 6.102574], [0.056232, 3.079683, 14.221688], [-0.071537, 2.987339, 22.333241], [1.451631, 1.526823, 24.027173], [1.42673, 1.427268, 31.846441], [1.435314, 1.524691, 39.57081], [4.398278, 1.497135, 24.31914], [4.28073, 1.426732, 32.117131], [4.276507, 1.485967, 39.793436], [4.110259, 1.372859, 0.45938], [1.507096, 4.276457, 24.080341], [1.42727, 4.281268, 31.846441], [1.427398, 4.37895, 39.572882], [4.387268, 4.29981, 24.428116], [4.28127, 4.280732, 32.117131], [4.292597, 4.338976, 39.792344], [4.346186, 4.124515, 0.495116], [0.255554, 5.752364, 26.194785], [0.167413, 5.707993, 33.90847], [0.156725, 5.844814, 41.619802], [2.882184, 2.846029, 26.185186], [2.686587, 2.853993, 33.90847], [2.713469, 2.988512, 41.627802], [1.523463, 1.436394, 28.228595], [1.42673, 1.427268, 35.970499], [1.440795, 1.550602, 43.663596], [4.368454, 1.440919, 28.051316], [4.28073, 1.426732, 35.699808], [4.297975, 1.515787, 43.429718], [1.545687, 4.301174, 28.189276], [1.42727, 4.281268, 35.970499], [1.442404, 4.390615, 43.677023], [4.380053, 4.296834, 28.022721], [4.28127, 4.280732, 35.699808], [4.276894, 4.351262, 43.447727], [5.538363, -0.140949, 22.372957], [5.680325, -0.006637, 30.047909], [5.540587, 7e-06, 37.761837], [5.5411, 0.161964, 45.427727], [3.073642, 2.873947, 30.054862], [3.021413, 2.854007, 37.761837], [3.064899, 2.955658, 45.524564], [-0.183169, 0.040255, 24.246735], [0.0, 0.0, 31.981786], [-0.027067, -0.162126, 39.689742], [2.728773, 2.855651, 24.215278], [2.854, 2.854, 31.981786], [2.883108, 2.692949, 39.693197], [2.799893, 2.773438, 0.104321], [-0.17061, 0.018732, 28.1047], [0.0, 0.0, 35.835154], [-0.036098, -0.182968, 43.560704], [2.698031, 2.844611, 28.124005], [2.854, 2.854, 35.835154], [2.89689, 2.680308, 43.572764], [2.598563, 5.66545, 26.234441], [2.895014, 5.707972, 33.90847], [2.799951, 5.40166, 41.618802], [5.417579, 2.87808, 26.200548], [5.666986, 2.853972, 33.90847], [5.758898, 2.548061, 41.61118], [2.688199, -0.02404, 22.249067], [2.622358, -0.013604, 30.079552], [2.812986, 2.8e-05, 37.761837], [2.782072, -0.292368, 45.467347], [-0.164229, 2.862043, 30.065462], [0.041014, 2.854028, 37.761837], [0.032698, 2.571124, 45.433885]]}}, "run_times": ["r²SCAN relaxation of a strained layer in the DFT code, 4 runs (20 atoms): 26 to 76 s each on 16 vCPUs (AMD EPYC).", "r²SCAN bands and permittivity of a strained layer in the DFT code, 2 runs (20 atoms): 70 to 74 s each on 16 vCPUs (AMD EPYC).", "r²SCAN, HSE06, dielectric-dependent hybrid and spin–orbit levels of a strained layer in the DFT code, 2 runs (20 atoms): 97 to 205 s each on 16 vCPUs (AMD EPYC).", "r²SCAN relaxation of the superlattice (120 atoms): 288 s on 16 vCPUs (AMD EPYC)."]}